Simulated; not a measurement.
{"formula": "LaScGe", "space_group": "I4/mmm", "property": "electric field gradients and quadrupole couplings", "method": {"name": "r²SCAN", "program": "dft", "known_error": "In our tests on 74 crystals, none a known magnet or with a U, 83 quadrupole couplings lay typically 10% from the measured ones, but small ones can be far off, and in four salts with nearly degenerate d orbitals Fe's Mössbauer splittings were mostly 1.6 to 3 times too large."}, "notes": ["The gradients are for atoms at rest. Vzz is the tensor's principal value of largest size. A coupling is the size of eQVzz/h, for the isotope's tabulated quadrupole moment Q (Stone, IAEA, INDC(NDS)-0833, 2021).", "The gradients are those of the magnetic state, whose order, uneven filling of the orbitals or slight distortion can give a site a gradient or an asymmetry that the structure's symmetry forbids. Where it makes a site's atoms differ, the largest is given. An NQR line leaves out the hyperfine field of that order, which would split it.", "The remaining notes are on the crystal's structure and ground state.", "r²SCAN can give a metal moments that are too large, or that the real one lacks, and can choose the wrong order."], "caution": "Some of these results are doubtful; see the notes after them.", "values": {"sites": {"La": {"Vzz_1e21_V_per_m2": 1.08, "asymmetry": 0.0, "isotope": "139La", "quadrupole_coupling_size_MHz": 5.39, "highest_NQR_line_MHz": 1.15}, "Sc": {"Vzz_1e21_V_per_m2": 1.41, "asymmetry": 0.37, "Vzz_axis": "at right angles to c", "isotope": "45Sc", "quadrupole_coupling_size_MHz": 7.48, "highest_NQR_line_MHz": 1.58}, "Ge": {"Vzz_1e21_V_per_m2": -0.5, "asymmetry": 0.0, "isotope": "73Ge", "quadrupole_coupling_size_MHz": 2.36, "highest_NQR_line_MHz": 0.393}}}, "structure": {"cell": {"a": 4.371, "c": 16.371}, "sites": [["La", "4e", 0, 0, 0.1771], ["Sc", "4c", 0, 0.5, 0], ["Ge", "4e", 0, 0, 0.3819]], "relaxed_in": "r²SCAN", "starting_structure": "a calculated one from the Materials Project"}, "ground_state": {"method": "r²SCAN", "program": "dft", "energy_above_hull_meV_per_atom": 0, "magnetic_order": "ferromagnetic"}, "notes_on_the_results": {"notes": ["At La and Ge, a coarser mesh of k-points may change the gradient by up to a quarter, or by 0.04 × 10²¹ V/m² where it is small."]}, "run_times": {"this_property": ["r²SCAN single point with electric field gradients, 2 runs (6 atoms, spin-polarised): 22 s (2,700 k-points) and 48 s (1,600 k-points) on 16 vCPUs."]}}